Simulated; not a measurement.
{"formula": "K2BaUF8", "space_group": "I-4m2", "property": "band gap", "method": {"name": "HSE06, without phonons or spin–orbit coupling", "program": "dft", "known_error": "We have no test on such magnets, and in our tests on four magnetic dioxides of actinides HSE06 missed the measured gap by 0.3 eV on average."}, "notes": ["Spin–orbit coupling, which is left out, splits a partly filled f shell, and may change this gap markedly.", "Coordinates of k are in the reciprocal axes of the conventional cell.", "The remaining notes are on the crystal's structure and ground state.", "The ground state's moments on uranium are the spins alone, without the orbital moments that spin–orbit coupling brings. The real moments on uranium, and their order, may be quite different, or they may vanish.", "r²SCAN+U can choose the wrong magnetic order, or give one to a crystal that really has none."], "caution": "The crystal's structure or ground state is in some doubt; see the notes after the results.", "values": {"band_gap_eV": 3.46, "gap_type": "direct", "valence_top_at": "zone-boundary point k = (0.5, 0, 0.5)", "conduction_bottom_at": "zone-boundary point k = (0.5, 0, 0.5)", "least_direct_gap_eV": 3.46, "band_gap_with_spin_orbit_eV": null, "sizes_of_the_largest_moments_within_atomic_spheres_μB": {"U": 1.72}}, "structure": {"cell": {"a": 6.005, "c": 11.784}, "sites": [["K", "2a", 0, 0, 0], ["K", "2c", 0, 0.5, 0.25], ["Ba", "2b", 0, 0, 0.5], ["U", "2d", 0, 0.5, 0.75], ["F", "16j", 0.219, 0.2763, 0.6364]], "relaxed_in": "r²SCAN+U (U = 1 eV on uranium)", "starting_structure": "a calculated one from the Alexandria database"}, "ground_state": {"method": "r²SCAN+U", "program": "dft", "energy_above_hull_meV_per_atom": 11, "band_gap_eV": 1.95, "band_gap_with_spin_orbit_eV": 1.74, "magnetic_order": "ferromagnetic", "kind_of_order_is_decided_in_this_method": false}, "notes_on_the_results": {"notes": ["Both edges belong to the majority spin.", "The valence bands are as high at the zone-boundary point k = (0, 0, 1), to within 0.01 eV.", "HSE06 with spin–orbit coupling isn't set up here for magnets. The change that the coupling makes in r²SCAN+U would leave a gap of 3.25 eV, but what it does to this partly filled shell there needn't hold in HSE06.", "The remaining notes are on the crystal's structure and ground state.", "The magnetic order is undecided, since the lowest states are too close to rank with confidence.", "An order of the f orbitals strains the crystal by up to 0.9% and shifts atoms by up to 0.03 Å, which is averaged out in the structure that is given."]}, "run_times": {"this_property": ["HSE06 single point with band energies, 2 runs (12 atoms, 32 k-points, bands at 5 k-points, spin-polarised): 5.0 to 5.4 min each on 16 vCPUs (Intel Xeon).", "PBEsol+U single point, 2 runs (12 atoms, 16 k-points, spin-polarised): 22 to 36 s each on 4 vCPUs (Intel Xeon).", "PBEsol+U search for the lowest filling of the orbitals (12 atoms, 16 k-points, spin-polarised, light settings): 61 s on 4 vCPUs (Intel Xeon).", "Together these used 2.9 vCPU-hours."]}}